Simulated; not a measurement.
{"subject": "A step of wet etching: the Si–Si bond of SiH₂(OH)–SiH₂OH, attacked in water by HF₂⁻, with 3 further water molecules", "context": "The cluster is a free molecule that stands for one site of silicon, with no lattice to hold it. The etchant is met in buffered and dilute HF. Clusters and etchants are crossed systematically, so this needn't be a workable etch, and one step's rate isn't a film's etch rate.", "cluster_smiles": "O[SiH2:1][SiH2:2]O", "etchant_smiles": "[F-:3].F", "numbered_atoms": "1 is the centre, 2 leaves it, and 3 or an atom like it attacks. Protons on N, O, S and halogens are free to move, so the names are of the starting forms.", "total_charge": -1, "method": {"search": "A learned potential (OrbMol-v2), with a correction for the solvent that we fitted to DFT, searched at random for the complexes, intermediates and saddles, with protons passing directly or by way of the other molecules. It kept only paths on which the named etchant breaks the named bond, though a water may bind the centre too, and which leave the cluster's other bonds whole. So an attack by another of the molecules, on another bond or on a capping group may be faster. Most of that search ran on a quicker network that we taught to copy the potential, which then refined the lowest. All structures are closed shells, so no path by way of radicals, or of the solid's own electrons and holes, was searched.", "structures_and_vibrations": "B3LYP-D4 in PySCF, in a C-PCM continuum of water with SMD's radii (but at least 2 Å for metals), then converged the lowest candidates, followed each saddle downhill to both its ends by relaxations in short steps, and gave the vibrations, by differences of its forces. Its basis is def2-SVP on H to F, and def2-TZVP on heavier atoms without the main groups' f functions, with diffuse functions on N, chalcogens and halogens. Every structure, vibration and energy here is from DFT or beyond. ", "energies": "Final energies are single points by PySCF, in the def2-TZVPD basis with density fitting, in SMD's continuum of water at 25 °C, with SMD18's radii for Br and I and at least 2 Å for each metal. Elements past Kr have def2's scalar-relativistic core potentials, and there is no other relativity, no spin–orbit coupling and no counterpoise correction. The second continuum is C-PCM, with 1.2 times the van der Waals radii (1.32 Å for H, and at least 2.4 Å for metals) and no surface tensions. The values in a vacuum are on the same structures. There most ions with two or more negative charges don't bind their last electrons, which only the basis holds in. CCSD(T) is a composite estimate of its basis limit in a vacuum, with ωB97M-V's solvation energy added: Hartree–Fock in quadruple zeta, MP2's correlation extrapolated from triple and quadruple zeta (both by PySCF), and Psi4's DLPNO-CCSD(T) less its local MP2 in triple zeta, with its normal cut-offs, but for a tight one on pairs and looser ones on triples. The bases are jun-cc-pV(n+d)Z for H, B to F and Al to Cl, cc-pwCVnZ for the d block, and aug-cc-pwCVnZ less its highest diffuse shell for the heavier p block, with core potentials from Cu on. The d block's outer cores and the heavier p block's d shells are correlated, and other cores are frozen. On 14 small reactions of ours, the local approximation was 0.014 eV (0.6% of their mean size) from canonical CCSD(T) on average, and at most 0.04 eV (3%), and bound every complex a little too weakly.", "charges_and_bond_orders": "Charges, Wiberg's bond orders (both in intrinsic atomic orbitals) and frontier levels are ωB97M-V's in SMD. Atoms are numbered by their lines in that point's own structure, and angles are in degrees.", "free_energies": "A free energy adds to each method's energy the zero-point and thermal terms of a rigid rotor and harmonic oscillator, with Grimme's free-rotor entropy for soft modes, at 1 mol/L. Each state is the lowest arrangement that was found for it, with no symmetry number or entropy of conformers, so values are for one bond. Changes of conformer and of hydrogen bonds, the moves of protons away from an intermediate's centre or within the reactants' and products' complexes, and a metal's uptake of water are all taken to be fast.", "barriers_and_rates": "The barrier is the largest rise in free energy along the path, from the separate reactants, their complex, or any intermediate that is reached before that rise's top. B3LYP-D4, with estimated thermal terms, judges which minima off the path are so reached. But where such a minimum seemed deep enough to raise the barrier, and its way in lay within about 30 kJ/mol of that top, ωB97M-V at 25 °C settles it for all methods. Every method's barrier is along the path that is lowest by ωB97M-V, which needn't be its own lowest. Rates are Eyring's, with no tunnelling or recrossing. The continuum is that of pure water at 25 °C at every temperature, which is a rough stand-in for a hot or concentrated bath, and its own entropy is counted in the energy. Bringing molecules together costs a gas's entropy here, so a barrier from the separate reactants probably grows too fast with temperature, by roughly 15 kJ/mol in 100 K, and these rates give no reliable activation energy."}, "known_errors": "These calculations missed their check against measurements, in every method. On 31 measured rates of molecules in water, ωB97M-V's barriers are 13 kJ/mol (17%) off on average, which is over a hundredfold in rate. It orders 49 of 53 clearly different pairs of molecules' rates rightly, but its differences are about as far off as the measured ones are large. Against 19 etch rates of Si, Ge and their compounds, each taken as one site's barrier, it's 27 kJ/mol (30%) off, and orders only 16 of 21 clear pairs rightly, so it doesn't predict selectivities. Its 22 activation energies are 30 kJ/mol (51%) too low on average. No molecule tested an oxidation, fluoride's attack on Si, or any bond of Si or Ge but Si–O, and nothing tested HfO₂, ZrO₂, a low-k film or any III–V compound but AlN. For Si–Si and Si–H bonds, ωB97M-V's barriers are 4 kJ/mol (5%) off on average against five etch rates of silicon, in baths with no oxidant. In our own tests, three new searches in place of the one, with an earlier and less thorough way of following them up, moved 102 barriers by 4 kJ/mol (6%) on average, 13 of them by over 10, and by at most 26. Converging and vibrating the structures again in a triple-zeta basis on every atom moved 21 smaller cases' barriers by 1.2 kJ/mol (1.4%) on average, and by at most 4. The forces leave out the grid's response. Adding it, on a finer grid, moved 34 structures' free energies by 0.3 kJ/mol on average (0.4% of a typical barrier), and by at most 3.", "separate_reactants": {"about": "The zero of every level is the cluster alone at 1 mol/L, and the etchant together with its waters at 1 mol/L, each in the continuum. The etchant's waters are arranged as in a further search, for forms with fewer hydrogen bonds, whose softer vibrations lower the free energy. ", "cluster": {"centre": "Si2", "centre's_charge": 0.86, "centre's_neighbours": [{"atoms": "Si2–Si3", "group": "SiH₂(O), which leaves", "length_ang": 2.352, "bond_order": 0.94, "charge": 0.82}, {"atoms": "Si2–O1", "group": "OH", "length_ang": 1.669, "bond_order": 0.75, "charge": -0.91, "hydrogen_bonds_accepted": 0, "angle_from_the_leaving_atom": 112}, {"atoms": "Si2–H6", "group": "H", "length_ang": 1.483, "bond_order": 0.93, "charge": -0.15, "angle_from_the_leaving_atom": 111}, {"atoms": "Si2–H7", "group": "H", "length_ang": 1.49, "bond_order": 0.9, "charge": -0.18, "angle_from_the_leaving_atom": 109}], "highest_filled_eV": -9.761, "lowest_empty_eV": 0.737}, "etchant_with_its_waters": {"molecules": "HF₂⁻ + 3 H₂O", "highest_filled_eV": -11.33, "imaginary_modes_counted_as_real_per_cm": ["52i"]}}, "mechanism": "associative: the centre takes a new group, and the bond breaks afterwards", "lowest_path_found": [{"point": "the reactants' complex", "molecules": "Si₂H₆O₂ + HF₂⁻ + 3 H₂O", "free_energy_at_25_C_kJ_per_mol": {"ωB97M-V": 23.1, "PBE0-D3(BJ)": 14.5, "r²SCAN-D4": 10.1, "LC-ωPBE-D3(BJ)": 26.0, "CCSD(T)": 28.0, "ωB97M-V in C-PCM": 14.6}, "energy_without_thermal_terms_by_ωB97M-V_kJ_per_mol": -53.8, "centre": "Si2", "centre's_charge": 0.81, "centre's_neighbours": [{"atoms": "Si2–Si3", "group": "SiH₂(O), which leaves", "length_ang": 2.361, "bond_order": 0.92, "charge": 0.81}, {"atoms": "Si2–O1", "group": "OH", "length_ang": 1.667, "bond_order": 0.74, "charge": -0.91, "hydrogen_bonds_accepted": 1, "angle_from_the_leaving_atom": 112}, {"atoms": "Si2–H11", "group": "H", "length_ang": 1.492, "bond_order": 0.9, "charge": -0.17, "angle_from_the_leaving_atom": 109}, {"atoms": "Si2–H12", "group": "H", "length_ang": 1.485, "bond_order": 0.93, "charge": -0.16, "angle_from_the_leaving_atom": 111}]}, {"point": "saddle 1", "what": "Between the two ends of its descents, Si2–F5 forms, H16 moves from O9 to F6 and H21 moves from F5 to O9.", "unstable_mode_per_cm": "136i", "that_mode_mostly_changes": ["F5–H21", "F6–H16", "Si2–F5", "O9–H21", "O9–H16"], "free_energy_at_25_C_kJ_per_mol": {"PBE0-D3(BJ)": 50.5, "r²SCAN-D4": 40.8, "LC-ωPBE-D3(BJ)": 58.8, "CCSD(T)": 70.4, "ωB97M-V in C-PCM": 49.4}, "energy_without_thermal_terms_by_ωB97M-V_kJ_per_mol": -21.2, "centre": "Si2", "centre's_charge": 0.8, "centre's_neighbours": [{"atoms": "Si2–Si3", "group": "SiH₂(O), which leaves", "length_ang": 2.357, "bond_order": 0.93, "charge": 0.81}, {"atoms": "Si2–O1", "group": "OH", "length_ang": 1.718, "bond_order": 0.64, "charge": -0.9, "hydrogen_bonds_accepted": 1, "angle_from_the_leaving_atom": 105}, {"atoms": "Si2–F5", "group": "F", "length_ang": 2.458, "bond_order": 0.13, "charge": -0.68, "hydrogen_bonds_accepted": 1, "angle_from_the_leaving_atom": 79}, {"atoms": "Si2–H11", "group": "H", "length_ang": 1.483, "bond_order": 0.91, "charge": -0.17, "angle_from_the_leaving_atom": 115}, {"atoms": "Si2–H12", "group": "H", "length_ang": 1.476, "bond_order": 0.93, "charge": -0.16, "angle_from_the_leaving_atom": 117}], "other_changing_bonds": [{"atoms": "F5–H21", "length_ang": 1.274, "bond_order": 0.3}, {"atoms": "F6–H16", "length_ang": 1.257, "bond_order": 0.31}, {"atoms": "O9–H16", "length_ang": 1.116, "bond_order": 0.52}, {"atoms": "O9–H21", "length_ang": 1.103, "bond_order": 0.54}]}, {"point": "intermediate 1", "what": "an adduct", "molecules": "Si₂H₆O₂F⁻ + HF + 3 H₂O", "free_energy_at_25_C_kJ_per_mol": {"ωB97M-V": 34.1, "PBE0-D3(BJ)": 34.8, "r²SCAN-D4": 28.8, "LC-ωPBE-D3(BJ)": 39.7, "CCSD(T)": 43.2, "ωB97M-V in C-PCM": 25.4}, "energy_without_thermal_terms_by_ωB97M-V_kJ_per_mol": -46.4, "centre": "Si2", "centre's_charge": 0.83, "centre's_neighbours": [{"atoms": "Si2–Si3", "group": "SiH₂(O), which leaves", "length_ang": 2.363, "bond_order": 0.92, "charge": 0.8}, {"atoms": "Si2–O1", "group": "OH", "length_ang": 1.894, "bond_order": 0.44, "charge": -0.81, "hydrogen_bonds_accepted": 2, "angle_from_the_leaving_atom": 93}, {"atoms": "Si2–F5", "group": "F", "length_ang": 1.819, "bond_order": 0.38, "charge": -0.66, "hydrogen_bonds_accepted": 1, "angle_from_the_leaving_atom": 89}, {"atoms": "Si2–H11", "group": "H", "length_ang": 1.483, "bond_order": 0.9, "charge": -0.19, "angle_from_the_leaving_atom": 125}, {"atoms": "Si2–H12", "group": "H", "length_ang": 1.487, "bond_order": 0.91, "charge": -0.18, "angle_from_the_leaving_atom": 118}]}, {"point": "saddle 2", "what": "Between the two ends of its descents, Si2–Si3 breaks.", "unstable_mode_per_cm": "114i", "that_mode_mostly_changes": ["Si2–Si3"], "free_energy_at_25_C_kJ_per_mol": {"ωB97M-V": 77.4, "PBE0-D3(BJ)": 75.1, "r²SCAN-D4": 69.1, "LC-ωPBE-D3(BJ)": 98.0, "CCSD(T)": 92.4, "ωB97M-V in C-PCM": 67.4}, "energy_without_thermal_terms_by_ωB97M-V_kJ_per_mol": 0.9, "centre": "Si2", "centre's_charge": 1.32, "centre's_neighbours": [{"atoms": "Si2–Si3", "group": "SiH₂(O), which leaves", "length_ang": 3.047, "bond_order": 0.31, "charge": 0.26}, {"atoms": "Si2–O1", "group": "OH", "length_ang": 1.653, "bond_order": 0.74, "charge": -0.9, "hydrogen_bonds_accepted": 1, "angle_from_the_leaving_atom": 95}, {"atoms": "Si2–F5", "group": "F", "length_ang": 1.663, "bond_order": 0.53, "charge": -0.63, "hydrogen_bonds_accepted": 0, "angle_from_the_leaving_atom": 164}, {"atoms": "Si2–H11", "group": "H", "length_ang": 1.472, "bond_order": 0.87, "charge": -0.2, "angle_from_the_leaving_atom": 81}, {"atoms": "Si2–H12", "group": "H", "length_ang": 1.474, "bond_order": 0.85, "charge": -0.2, "angle_from_the_leaving_atom": 66}]}, {"point": "intermediate 2", "what": "an intermediate with the bond broken and a new group on the centre", "molecules": "SiH₃OF + SiH₃O⁻ + HF + 3 H₂O", "free_energy_at_25_C_kJ_per_mol": {"ωB97M-V": 60.7, "PBE0-D3(BJ)": 62.6, "r²SCAN-D4": 51.8, "LC-ωPBE-D3(BJ)": 83.9, "CCSD(T)": 73.4, "ωB97M-V in C-PCM": 49.9}, "energy_without_thermal_terms_by_ωB97M-V_kJ_per_mol": -3.6, "centre": "Si2", "centre's_charge": 1.43, "centre's_neighbours": [{"atoms": "Si2–Si3", "group": "SiH₂(O), which leaves", "length_ang": 4.162, "bond_order": 0, "charge": 0.25}, {"atoms": "Si2–O1", "group": "OH", "length_ang": 1.625, "bond_order": 0.82, "charge": -0.93, "hydrogen_bonds_accepted": 1, "angle_from_the_leaving_atom": 43}, {"atoms": "Si2–F5", "group": "F", "length_ang": 1.631, "bond_order": 0.6, "charge": -0.6, "hydrogen_bonds_accepted": 0, "angle_from_the_leaving_atom": 99}, {"atoms": "Si2–H11", "group": "H", "length_ang": 1.477, "bond_order": 0.88, "charge": -0.2, "angle_from_the_leaving_atom": 77}, {"atoms": "Si2–H12", "group": "H", "length_ang": 1.474, "bond_order": 0.89, "charge": -0.19, "angle_from_the_leaving_atom": 149}], "imaginary_modes_counted_as_real_per_cm": ["19i"]}, {"point": "saddle 3", "what": "Between the two ends of its descents, H16 moves from O4 to F6 and H21 moves from O1 to Si3.", "unstable_mode_per_cm": "431i", "that_mode_mostly_changes": ["Si3–H21", "O1–H21"], "free_energy_at_25_C_kJ_per_mol": {"ωB97M-V": 60.1, "PBE0-D3(BJ)": 60.1, "r²SCAN-D4": 47.0, "LC-ωPBE-D3(BJ)": 81.9, "CCSD(T)": 72.1, "ωB97M-V in C-PCM": 49.6}, "energy_without_thermal_terms_by_ωB97M-V_kJ_per_mol": -1.1, "note": "By ωB97M-V, with the thermal terms, it lies under a neighbouring minimum, and so is no barrier from that side.", "centre": "Si2", "centre's_charge": 1.42, "centre's_neighbours": [{"atoms": "Si2–Si3", "group": "SiH₂(O), which leaves", "length_ang": 4.098, "bond_order": 0, "charge": 0.34}, {"atoms": "Si2–O1", "group": "OH", "length_ang": 1.617, "bond_order": 0.85, "charge": -0.96, "hydrogen_bonds_accepted": 1, "angle_from_the_leaving_atom": 42}, {"atoms": "Si2–F5", "group": "F", "length_ang": 1.635, "bond_order": 0.59, "charge": -0.61, "hydrogen_bonds_accepted": 0, "angle_from_the_leaving_atom": 102}, {"atoms": "Si2–H11", "group": "H", "length_ang": 1.479, "bond_order": 0.87, "charge": -0.21, "angle_from_the_leaving_atom": 76}, {"atoms": "Si2–H12", "group": "H", "length_ang": 1.477, "bond_order": 0.89, "charge": -0.2, "angle_from_the_leaving_atom": 148}], "other_changing_bonds": [{"atoms": "O1–H21", "length_ang": 1.127, "bond_order": 0.49}, {"atoms": "Si3–H21", "length_ang": 1.97, "bond_order": 0.4}, {"atoms": "O4–H16", "length_ang": 1.27, "bond_order": 0.36}, {"atoms": "F6–H16", "length_ang": 1.089, "bond_order": 0.46}]}, {"point": "the products' complex", "molecules": "SiH₃OF₂⁻ + SiH₄O + 3 H₂O", "free_energy_at_25_C_kJ_per_mol": {"ωB97M-V": -122.5, "PBE0-D3(BJ)": -97.6, "r²SCAN-D4": -120.2, "LC-ωPBE-D3(BJ)": -98.7, "CCSD(T)": -115.9, "ωB97M-V in C-PCM": -132.1}, "energy_without_thermal_terms_by_ωB97M-V_kJ_per_mol": -201.6, "centre": "Si2", "centre's_charge": 1.44, "centre's_neighbours": [{"atoms": "Si2–Si3", "group": "SiH₃(O), which leaves", "length_ang": 4.273, "bond_order": 0, "charge": 1.03}, {"atoms": "Si2–O1", "group": "OH", "length_ang": 1.686, "bond_order": 0.68, "charge": -0.89, "hydrogen_bonds_accepted": 1}, {"atoms": "Si2–F5", "group": "F", "length_ang": 1.737, "bond_order": 0.46, "charge": -0.67, "hydrogen_bonds_accepted": 0}, {"atoms": "Si2–F6", "group": "F", "length_ang": 1.792, "bond_order": 0.42, "charge": -0.65, "hydrogen_bonds_accepted": 1}, {"atoms": "Si2–H11", "group": "H", "length_ang": 1.486, "bond_order": 0.84, "charge": -0.26}, {"atoms": "Si2–H12", "group": "H", "length_ang": 1.485, "bond_order": 0.85, "charge": -0.25}]}], "barrier": {"at_25_C_kJ_per_mol": {"ωB97M-V": 77.4, "PBE0-D3(BJ)": 75.1, "r²SCAN-D4": 69.1, "LC-ωPBE-D3(BJ)": 98.0, "CCSD(T)": 92.4, "ωB97M-V in C-PCM": 67.4}, "range_over_the_methods_kJ_per_mol": 30.6, "that_range_as_percent_of_ωB97M-V's_barrier": 40, "by_ωB97M-V_it_runs": "from the separate reactants to saddle 2", "its_parts_by_ωB97M-V_kJ_per_mol": {"energy_in_a_vacuum": -80.6, "the_continuum": 81.5, "zero_point_energy": 12.2, "thermal_enthalpy": -9.0, "minus_T_times_entropy": 73.3}, "the_same_rise_by_the_structures'_B3LYP-D4_kJ_per_mol": 88.6}, "rates": [{"celsius": 25, "barrier_by_ωB97M-V_kJ_per_mol": 77.4, "log10_of_the_rate_per_second_with_1_mol_per_L_of_etchant": {"ωB97M-V": -0.8, "PBE0-D3(BJ)": -0.4, "r²SCAN-D4": 0.7, "LC-ωPBE-D3(BJ)": -4.4, "CCSD(T)": -3.4, "ωB97M-V in C-PCM": 1.0}, "log10_of_the_dilute_rate_constant_from_the_separate_reactants_by_ωB97M-V_L_per_mol_s": -0.8}, {"celsius": 80, "barrier_by_ωB97M-V_kJ_per_mol": 90.2, "log10_of_the_rate_per_second_with_1_mol_per_L_of_etchant": {"ωB97M-V": -0.5, "PBE0-D3(BJ)": -0.1, "r²SCAN-D4": 0.7, "LC-ωPBE-D3(BJ)": -3.5, "CCSD(T)": -2.7, "ωB97M-V in C-PCM": 1.0}}], "another_path": {"mechanism": "associative: the centre takes a new group, and the bond breaks afterwards", "points": ["the reactants' complex", "saddle 1", "intermediate 1", {"point": "saddle 4", "what": "Between the two ends of its descents, Si2–Si3 breaks and H21 moves from O1 to Si3.", "unstable_mode_per_cm": "92i", "that_mode_mostly_changes": ["Si3–H21", "Si2–Si3"], "free_energy_at_25_C_kJ_per_mol": {"ωB97M-V": 80.3, "PBE0-D3(BJ)": 84.3, "r²SCAN-D4": 77.7, "LC-ωPBE-D3(BJ)": 105.7, "CCSD(T)": 93.2, "ωB97M-V in C-PCM": 72.7}, "energy_without_thermal_terms_by_ωB97M-V_kJ_per_mol": 6.1, "centre": "Si2", "centre's_charge": 1.39, "centre's_neighbours": [{"atoms": "Si2–Si3", "group": "SiH₂(O), which leaves", "length_ang": 3.391, "bond_order": 0.15, "charge": 0.2}, {"atoms": "Si2–O1", "group": "OH", "length_ang": 1.654, "bond_order": 0.72, "charge": -0.91, "hydrogen_bonds_accepted": 1, "angle_from_the_leaving_atom": 73}, {"atoms": "Si2–F5", "group": "F", "length_ang": 1.639, "bond_order": 0.59, "charge": -0.59, "hydrogen_bonds_accepted": 0, "angle_from_the_leaving_atom": 167}, {"atoms": "Si2–H11", "group": "H", "length_ang": 1.472, "bond_order": 0.86, "charge": -0.2, "angle_from_the_leaving_atom": 70}, {"atoms": "Si2–H12", "group": "H", "length_ang": 1.474, "bond_order": 0.88, "charge": -0.19, "angle_from_the_leaving_atom": 87}], "other_changing_bonds": [{"atoms": "Si3–H21", "length_ang": 2.45, "bond_order": 0.11}]}, "the products' complex"], "barrier_at_25_C_kJ_per_mol": {"ωB97M-V": 80.3, "PBE0-D3(BJ)": 84.3, "r²SCAN-D4": 77.7, "LC-ωPBE-D3(BJ)": 105.7, "CCSD(T)": 93.2, "ωB97M-V in C-PCM": 72.7}}, "net_reaction": {"about": "That bond's reaction with the neutral reagent, between separate molecules in the continuum with no explicit water, each at 1 mol/L but for water, which is pure. Against eight measured equilibria, ωB97M-V's net reactions are 28 kJ/mol (109%) too favourable for the four in which HF replaces a borate's OH, and 6 (47%) off on average for the rest. Against the NBS tables (Wagman et al., J. Phys. Chem. Ref. Data 11, Suppl. 2, 1982), ωB97M-V in SMD hydrates a lone HF 14 kJ/mol (43%) too weakly, and a water 4 kJ/mol (16%) too strongly, which by itself makes the side with HF too high.", "smiles": "F + O[SiH2][SiH2]O >> O[SiH2]F + O[SiH3]", "free_energy_at_25_C_kJ_per_mol": {"ωB97M-V": -162.4, "PBE0-D3(BJ)": -139.7, "r²SCAN-D4": -157.0, "LC-ωPBE-D3(BJ)": -146.8, "CCSD(T)": -158.5, "ωB97M-V in C-PCM": -163.9}, "energy_without_thermal_terms_by_ωB97M-V_kJ_per_mol": -156.7}, "starts_in_the_search": 8188, "series": ["SiH₂(OH) bound to a substituted Si, in which what changes is the group that leaves", "SiH₂(OH)–SiH₂OH with each etchant"], "structures_ang": {"the separate cluster": ["O 0.184 1.760 1.407", "Si 0.447 0.121 1.236", "Si -0.037 -0.640 -0.936", "O -1.644 -0.289 -1.219", "H 0.622 2.364 0.788", "H -0.447 -0.508 2.238", "H 1.857 -0.229 1.565", "H 0.211 -2.105 -1.042", "H 0.825 0.032 -1.949", "H -2.019 -0.505 -2.087"], "the reactants' complex": ["O 1.397 0.202 1.270", "Si 0.000 0.529 2.118", "Si -1.772 1.177 0.699", "O -2.073 0.058 -0.493", "F 2.226 2.085 -0.265", "F 1.319 1.905 -2.358", "O -1.486 -2.659 0.255", "O 1.177 -1.952 -0.405", "O -0.143 -0.363 -2.262", "H 1.746 0.931 0.678", "H 0.241 1.602 3.126", "H -0.324 -0.723 2.848", "H -3.026 1.295 1.488", "H -1.475 2.508 0.096", "H -1.365 -0.061 -1.196", "H 1.759 2.002 -1.353", "H -0.531 -2.557 0.056", "H -1.849 -1.777 0.038", "H 1.382 -1.228 0.237", "H 1.993 -2.463 -0.510", "H 0.393 0.459 -2.345", "H 0.411 -0.971 -1.722"], "saddle 1": ["O 0.004 2.329 1.295", "Si -0.132 0.656 1.664", "Si -1.913 -0.128 0.334", "O -1.378 -1.020 -0.973", "F -0.050 -1.755 2.137", "F 2.333 -1.787 -0.936", "O 0.771 -0.035 -2.179", "O 1.085 2.563 -1.227", "O 0.453 -2.818 0.075", "H -0.784 2.877 1.428", "H -0.370 0.608 3.127", "H 1.226 0.241 1.261", "H -2.702 1.042 -0.159", "H -2.848 -1.012 1.074", "H -0.616 -0.615 -1.488", "H 1.360 -2.351 -0.377", "H 1.440 -0.614 -1.733", "H 0.925 0.879 -1.841", "H 0.670 2.575 -0.330", "H 0.548 3.169 -1.759", "H 0.269 -2.360 1.062", "H -0.291 -2.445 -0.454"], "intermediate 1": ["O -0.438 1.772 1.114", "Si -0.252 -0.091 1.402", "Si -1.984 -0.642 -0.109", "O -1.464 -1.505 -1.436", "F 0.094 -1.866 1.598", "F 1.024 3.238 2.329", "O 1.005 -0.726 -2.212", "O 0.670 1.941 -1.417", "O 2.035 -2.418 -0.224", "H -1.340 2.122 1.181", "H 1.167 0.106 1.018", "H -0.606 0.027 2.841", "H -2.716 0.580 -0.568", "H -3.000 -1.512 0.550", "H -0.578 -1.238 -1.801", "H 0.387 2.608 1.813", "H 0.989 0.210 -1.904", "H 1.480 -1.241 -1.520", "H 0.227 1.964 -0.534", "H 0.022 2.319 -2.030", "H 1.339 -2.323 0.464", "H 1.940 -3.325 -0.553"], "saddle 2": ["O -1.845 -0.162 -0.729", "Si -1.172 -1.525 -1.379", "Si 1.703 -0.525 -1.239", "O 2.033 -0.662 0.477", "F -2.534 -2.479 -1.374", "F 0.421 2.950 1.203", "O -1.875 -0.135 2.042", "O 0.647 0.803 2.166", "O -0.447 2.075 -1.236", "H -0.154 2.474 -0.387", "H -0.854 -1.498 -2.817", "H -0.314 -2.320 -0.481", "H 2.178 -1.877 -1.762", "H 2.915 0.284 -1.703", "H 2.937 -0.886 0.743", "H 0.533 1.969 1.654", "H -1.992 -1.046 2.353", "H -1.965 -0.185 1.061", "H -0.265 0.403 2.176", "H 1.194 0.233 1.542", "H -1.391 0.711 -0.875", "H 0.249 1.399 -1.435"], "intermediate 2": ["O -0.734 0.028 -2.049", "Si -1.668 -1.209 -2.541", "Si 2.009 -0.728 -0.652", "O 2.119 0.184 0.895", "F -2.515 -1.793 -1.275", "F 1.156 -0.808 2.791", "O -1.492 1.473 0.261", "O -1.421 -0.569 2.123", "O 0.928 2.571 0.783", "H 0.009 2.251 0.568", "H -0.873 -2.348 -3.042", "H -2.675 -0.722 -3.501", "H 2.134 -2.108 -0.032", "H 3.455 -0.596 -1.109", "H 1.727 1.103 0.840", "H 1.648 -0.327 1.867", "H -1.500 0.751 0.936", "H -1.303 1.011 -0.584", "H -1.933 -0.386 2.925", "H -0.487 -0.671 2.430", "H 0.219 -0.212 -1.655", "H 1.197 3.104 0.019"], "saddle 3": ["O -0.703 0.030 -2.028", "Si -1.645 -1.183 -2.535", "Si 1.962 -0.719 -0.648", "O 2.115 0.185 0.873", "F -2.593 -1.704 -1.308", "F 1.199 -0.792 2.815", "O -1.483 1.452 0.247", "O -1.423 -0.592 2.125", "O 0.917 2.582 0.786", "H 0.004 2.249 0.567", "H -0.865 -2.369 -2.948", "H -2.586 -0.726 -3.578", "H 2.089 -2.109 -0.061", "H 3.372 -0.582 -1.195", "H 1.730 1.105 0.826", "H 1.642 -0.346 1.926", "H -1.498 0.737 0.927", "H -1.275 0.984 -0.592", "H -1.944 -0.406 2.921", "H -0.496 -0.682 2.443", "H 0.298 -0.241 -1.588", "H 1.180 3.124 0.026"], "the products' complex": ["O -0.884 -0.855 0.356", "Si -2.217 0.177 0.329", "Si 0.121 -0.350 -3.210", "O 0.608 -1.025 -1.782", "F -2.547 -0.309 -1.307", "F -1.910 0.698 2.015", "O 2.795 -0.335 -0.246", "O 1.255 -0.615 2.072", "O 0.320 1.875 2.931", "H 1.876 -0.491 1.317", "H -2.017 1.584 -0.105", "H -3.532 -0.348 0.775", "H -0.978 -1.122 -3.842", "H 1.307 -0.386 -4.100", "H 0.250 1.988 3.891", "H 2.088 -0.601 -0.881", "H 3.490 -1.003 -0.349", "H -0.313 1.059 -3.037", "H -0.020 -0.992 -0.995", "H -0.228 -0.764 1.091", "H -0.557 1.526 2.648", "H 1.092 0.286 2.430"], "saddle 4": ["O -0.708 0.086 -1.947", "Si -0.255 -1.425 -1.451", "Si 2.518 0.526 -1.411", "O 2.392 0.990 0.282", "F -1.711 -2.141 -1.215", "F -0.455 -0.803 2.744", "O -1.996 1.478 0.153", "O -2.824 -0.920 1.357", "O 0.208 1.224 1.720", "H -0.548 1.425 1.104", "H 0.399 -1.493 -0.134", "H 0.407 -2.229 -2.494", "H 3.569 -0.584 -1.328", "H 3.476 1.600 -1.930", "H 3.213 1.175 0.762", "H -0.115 0.111 2.280", "H -2.424 0.699 0.579", "H -1.631 1.107 -0.678", "H -1.998 -0.997 1.884", "H -2.704 -1.536 0.617", "H 0.153 0.581 -2.049", "H 1.035 1.126 1.154"]}, "run_times": ["search by a learned potential (OrbMol-v2) plus a model of solvation, 2 runs (12 to 22 atoms): 333 to 900 s each on 16 vCPUs (AMD EPYC).", "convergence of saddles, with the descents to their ends, by B3LYP-D4 in C-PCM water, in PySCF, 4 runs (22 atoms): 338 to 686 s each on 8 vCPUs (AMD EPYC).", "relaxation of the lowest candidates by B3LYP-D4 in C-PCM water, in PySCF, 4 runs (22 atoms): 237 to 468 s each on 8 vCPUs (AMD EPYC).", "vibrations by B3LYP-D4 in C-PCM water, in PySCF, 8 runs (22 atoms): 435 to 558 s each on 16 vCPUs (AMD EPYC, Intel Xeon).", "search by a learned potential (OrbMol-v2) plus a model of solvation, 4 runs (2 to 10 atoms): 11 to 201 s each on 4 vCPUs (AMD EPYC, Intel Xeon).", "relaxation of the lowest candidates by B3LYP-D4 in C-PCM water, in PySCF, 5 runs (2 to 12 atoms): 12 to 105 s each on 4 vCPUs (AMD EPYC, Intel Xeon).", "vibrations by B3LYP-D4 in C-PCM water, in PySCF, 5 runs (2 to 12 atoms): 7 to 207 s each on 4 vCPUs (AMD EPYC, Intel Xeon).", "def2-TZVPD single points in PySCF, in four functionals in SMD water, and in ωB97M-V also in C-PCM and a vacuum, 13 runs (2 to 22 atoms): 11 to 506 s each on 4 vCPUs (AMD EPYC, Intel Xeon)."]}